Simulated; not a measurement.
{"formula": "NbVO4", "space_group": "P2_1/c", "property": "magnetocrystalline anisotropy and orbital moments", "method": {"name": "r²SCAN with spin–orbit coupling, in the projected form, by second variation, without the spins' canting", "program": "dft", "known_error": "Our tests hardly cover such a crystal, and so don't give its error. r²SCAN has no unique form for spins that can tilt. On 60 random magnets with small cells, in the DFT code but with older PAW data and coarser k-meshes, the spin–orbit part in its multicollinear form, which we trust less, differed from the projected form's by a median of 21%, and had the other sign for 6."}, "notes": ["The anisotropy is for 0 K, and includes the dipolar energy. We haven't tested the orbital moments against measurements.", "The remaining notes are on the crystal's structure and ground state.", "In our tests on oxides, the gap in r²SCAN with a U missed measured ones by 0.5 eV on average, and was about as often too wide as too narrow.", "r²SCAN+U can choose the wrong magnetic order, or give one to a crystal that really has none."], "caution": "Some of these results are doubtful; see the notes after them.", "values": {"anisotropy_constant_MJ_per_m3": 0.048, "anisotropy_energy_meV_per_magnetic_atom": 0.02, "easy_axis": "[1 0 −0.29]", "hard_axis": "[0.48 0 1]", "direction_is_clear_of_the_known_error": false, "spin_magnetisation_T": 0.35, "orbital_moments_μB": {"spins along [1 0 −0.29]": {"Nb": -0.003, "V": -0.036}, "spins along b": {"Nb": -0.004, "V": -0.027}}}, "structure": {"cell": {"a": 7.131, "b": 5.07, "c": 7.421, "beta": 100.64}, "sites": [["Nb", "4e", 0.1799, 0.2453, 0.3552], ["V", "4e", 0.3306, 0.7446, 0.1804], ["O", "4e", 0.0753, 0.5772, 0.1992], ["O", "4e", 0.1924, 0.0814, 0.0771], ["O", "4e", 0.3045, 0.5807, 0.9251], ["O", "4e", 0.4203, 0.0999, 0.8019]], "relaxed_in": "r²SCAN+U (U = 1 eV on V)", "starting_structure": "a calculated one from the Alexandria database"}, "ground_state": {"method": "r²SCAN+U", "program": "dft", "energy_above_hull_meV_per_atom": 7, "magnetic_order": "ferromagnetic"}, "notes_on_the_results": {"notes": ["These values may be far off, even in sign, since it is an insulator whose V has 2 of one spin's d orbitals, and none of the other's, over 80% full.", "Spin–orbit coupling is added to the collinear state by second variation. In r²SCAN the spin moments within atomic spheres are Nb 0.05, V 1.48 μB. This calculation leaves out the U, so its moments and gap differ from the ground state's. Without spin–orbit coupling, and on a rough k-mesh, the gap is about 0.7 eV.", "The easiest direction comes out as [1 0 −0.29]. Spins along b cost 0.0197 meV per magnetic atom more, and along [0.48 0 1], the hardest, 0.0791. The barrier between the first two is K = 0.048 MJ/m³. K is less than semilocal functionals usually miss by in an insulator, so which direction is easier isn't settled.", "In meV per magnetic atom, the energy along b less that along [1 0 −0.29] is made of +0.0227 from spin–orbit coupling in second variation and −0.0030 from the dipolar fields between the atoms (without a sample's shape). Half the change in each element's spin–orbit energy is Nb +0.0010, V +0.0206, O +0.0013. That splits what two elements cause together equally between them, and would add up to the first part if second order were exact.", "Orbital moments are means over a site's atoms, projected on orthogonalised (Löwdin) atomic orbitals, in second variation, and positive where parallel to the atom's spin.", "The anisotropy field 2|K|/M would be 0.341 T and the hardness 0.69, but no field, magnetic hardness or energy product is given as a value, since K's sign isn't settled.", "The dipolar part is summed over the spin density of the run without spin–orbit coupling. It leaves out each atom's field on itself, taking an atom to be all the points that lie nearest to it. With touching spheres as the atoms, it would be −0.0039 meV per magnetic atom, in place of −0.0030.", "In its projected form, r²SCAN sees the spin density only along the direction that is being tested, so a tilt of the spins away from that direction has no exchange field. Symmetry lets the spins cant when they lie along some of these directions. The projected form leaves out the energy of that canting, which can exceed the whole anisotropy, and reverse its sign. Second variation in the multicollinear form, which includes canting but can also give an ion a false anisotropy, above all one of spin ½, would make the whole energy along b less that along [1 0 −0.29] −0.0016 meV per magnetic atom, in place of +0.0197.", "The finest k-mesh has 432 points, with a smearing of 0.05 eV. The directions are compared by their free energies at that smearing. The PAW data and the cutoff, of 594 eV, are the defaults of the DFT code.", "The remaining notes are on the crystal's structure and ground state.", "The crystal lies 7 meV per atom above another structure of this formula, one from OQMD in space group C2/m."]}, "run_times": {"this_property": ["r²SCAN single point, 2 runs (24 atoms, spin-polarised): 31 s (50 k-points) and 32 s (54 k-points) on 4 vCPUs (Intel Xeon).", "NumPy and SciPy, dipolar sum over the spin density: 17 s on 4 vCPUs (Intel Xeon).", "r²SCAN single point with force-theorem magnetic anisotropy, continued from the converged state, 2 runs (24 atoms, 54 k-points, 432-point k-mesh for the non-self-consistent bands, spin-polarised): 4.3 to 5.5 min each on 4 vCPUs (Intel Xeon).", "Together these used 45 vCPU-minutes."]}}